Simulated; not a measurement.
{"formula": "ScCrTaO6", "space_group": "P4_2nm", "property": "orbital make-up of the electronic states", "method": {"name": "r²SCAN+U (U = 1 eV on Cr), with Löwdin's projections of the states", "program": "our DFT code", "known_error": "In our tests on eleven compounds of Cr to Ni, VASP's U, which acts on other orbitals than our DFT code's, gave the d states 1 to 9 points more of the valence edge, in one made the lowest empty state another band's, and moved the d states' centre up by up to 0.4 eV and the anion's p down by up to 0.6 in the five where those were compared, while another choice of orbitals often changes a share by 10 to 60% of itself."}, "notes": ["Our DFT code projects the states on free atoms' orbitals, made orthogonal by Löwdin's method, and our own script averages over energy, so counts and shares are approximate.", "A shell's centre is the mean energy of the middle 80% of its filled states, over all its element's atoms, and its marks are the means around their 10% and 90% points. Its count includes its share of the bonds, so a formally empty shell has one too.", "What a shell has below the lowest energy that is counted, as in the 2s bands of N, O and F, is left out, so its count can be short.", "Energies are from the valence-band top, and states are counted down to −12 eV. A shell may have gaps between its marks, so its centre is a mean and needn't be a level. Weight in a distant band can pull a mark far out, and the centre too.", "The U lowers the filled states of the shell that it acts on and raises the empty ones, so these figures depend on its size.", "The shares of the highest filled and the lowest empty state are means over any states that are degenerate with them. Those within 0.3 eV can differ, since a flatter band nearby can outweigh that state.", "The rest of the states lies in shells that aren't named, such as most elements' outer s, or in no orbital, as between the atoms. Most metals' empty p shells aren't projected on, so their neighbours' counts and shares take in part of that weight.", "The d shell of Sc is wide enough to take in part of the neighbours' states, so its weight in the filled states can be too high.", "These states are calculated without spin–orbit coupling, which would split Ta 5d.", "The remaining notes are on the crystal's structure and ground state.", "r²SCAN+U can choose the wrong magnetic order, or give one to a crystal that really has none."], "caution": "The crystal's structure or ground state is in some doubt; see the notes after the results.", "structure": {"cell": {"a": 4.648, "c": 9.184}, "sites": [["Sc", "2a", 0, 0, 0], ["Cr", "2a", 0, 0, 0.3294], ["Ta", "2a", 0, 0, 0.662], ["O", "4c", 0.1865, 0.1865, 0.4927], ["O", "4c", 0.2002, 0.2002, 0.1752], ["O", "4c", 0.2104, 0.2104, 0.8201]], "relaxed_in": "r²SCAN+U (U = 1 eV on Cr)", "starting_structure": "a calculated one from the Alexandria database"}, "values": {"filled_shells": {"Sc 3d": {"electrons_per_atom": 1.1, "centre_eV": -3.34, "lower_mark_eV": -5.2, "upper_mark_eV": -1.3}, "Cr 3d": {"electrons_per_atom": 3.9, "centre_eV": -3.08, "lower_mark_eV": -5.3, "upper_mark_eV": -0.4}, "Ta 5d": {"electrons_per_atom": 2.3, "centre_eV": -4.25, "lower_mark_eV": -5.5, "upper_mark_eV": -2.0}, "O 2p": {"electrons_per_atom": 4.9, "centre_eV": -2.92, "lower_mark_eV": -5.1, "upper_mark_eV": -1.0}}, "shares_within_0.3_eV_of_the_valence_band_top_percent": {"O 2p": 59, "Cr 3d": 35, "Ta 5d": 2, "Sc 3d": 1, "the rest": 3}, "shares_within_0.3_eV_of_the_conduction_band_bottom_percent": {"Cr 3d": 59, "O 2p": 32, "Ta 5d": 3, "Sc 3d": 2, "the rest": 3}, "shares_of_the_highest_filled_state_percent": {"O 2p": 60, "Cr 3d": 36, "Ta 5d": 1, "Sc 3d": 1, "the rest": 2}, "shares_of_the_lowest_empty_state_percent": {"Cr 3d": 57, "O 2p": 34, "Ta 5d": 4, "Sc 3d": 2, "the rest": 3}, "other_spins_edge_below_the_valence_band_top_eV": 0.19, "other_spins_edge_above_the_conduction_band_bottom_eV": 1.76, "top_and_bottom_have_opposite_spins": false}, "ground_state": {"method": "r²SCAN+U", "program": "our DFT code", "energy_above_hull_meV_per_atom": 84, "magnetic_order": "ferromagnetic"}, "notes_on_the_results": {"notes": ["The remaining notes are on the crystal's structure and ground state.", "The electrons with a U may settle in several states, and this is the lowest that a search found in this cell.", "In our tests on oxides of tetravalent or pentavalent Cr, so narrow a gap in r²SCAN with a U was typically a quarter of HSE06's. So it may be several times too narrow, though the only one that we could set against measurement was too wide."]}, "run_times": {"this_property": ["Our DFT code, r²SCAN+U single point with density of states (18 atoms, 196 k-points, 864-point k-mesh for the density of states, spin-polarised): 54 s on 16 vCPUs (AMD EPYC)."]}}